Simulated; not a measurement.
{"formula": "Ca3Rh4Sn2", "space_group": "C2/m", "property": "plasma frequency and Fermi velocity", "method": {"name": "r²SCAN", "program": "The DFT code and BoltzTraP2 26.3.1", "known_error": "In our tests on 28 metals, its plasma frequencies missed the measured ones by 13% in the median and were mostly too high, most of all in the magnets Fe and FeSn, at 1.7 and 2.6 times the measured."}, "notes": ["BoltzTraP2 interpolated the bands from 2101 irreducible k-points. The sums over the Fermi surface are at 300 K, without spin–orbit coupling. The plasma frequency is Drude's, unscreened. All electrons are taken to have one mean free path λ, which isn't calculated. Correlations that make electrons heavier are left out."], "structure": {"cell": {"a": 10.529, "b": 4.345, "c": 8.705, "beta": 98.22}, "sites": [["Ca", "2a", 0, 0, 0], ["Ca", "4i", 0.3707, 0, 0.6196], ["Rh", "4i", 0.0795, 0, 0.6283], ["Rh", "4i", 0.2676, 0, 0.915], ["Sn", "4i", 0.3264, 0, 0.2262]], "relaxed_in": "r²SCAN", "starting_structure": "a calculated one from the Alexandria database"}, "values": {"plasma_frequency_eV": 3.46, "rms_fermi_velocity_1e5_m_per_s": 4.06, "resistivity_times_mean_free_path_1e-16_ohm_m2": 18.7, "lowest_plasma_frequency_eV": 2.24, "highest_plasma_frequency_eV": 4.64, "resistivity_times_mean_free_path_along_best_axis_1e-16_ohm_m2": 11.8, "resistivity_times_mean_free_path_along_worst_axis_1e-16_ohm_m2": 32.8}, "ground_state": {"method": "r²SCAN", "program": "dft", "energy_above_hull_meV_per_atom": 86, "magnetic_order": "none"}, "notes_on_the_results": {"notes": ["The plasma frequency is 4.64 eV along b, 3.06 at 23° from the normal to the ab plane and 2.24 at 13° from [10−1], with a root mean square of 3.46. On their own k-mesh, these sums have 0.61 states per eV and atom at the Fermi level.", "The resistivity times λ is 11.8 × 10⁻¹⁶ Ω m² along b, 22.1 at 14° from the normal to the ab plane and 32.8 at 14° from a, with a harmonic mean of 18.7."]}, "run_times": {"this_property": ["r²SCAN single point with band energies, 8 runs (9 atoms, 240 k-points): from 14 s (bands at 124 k-points) to 26 s (bands at 1,050 k-points) on 16 vCPUs (AMD EPYC), summing to 2.7 min.", "BoltzTraP2, band interpolation and Boltzmann transport, 4 runs (9 atoms, 5 bands): from 3 s (124 irreducible k-points) to 17 s (2,101 irreducible k-points) on 4 vCPUs (Intel Xeon), summing to 28 s.", "Together these used 45 vCPU-minutes."]}}